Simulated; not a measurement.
{"formula": "Ir2HfAl", "space_group": "P4/mmm", "property": "Mössbauer parameters", "of": {"nucleus": "193Ir"}, "method": {"name": "r²SCAN", "program": "dft", "known_error": "These runs use's own PAW data, which differ from the ground state's."}, "notes": ["Spin–orbit coupling is left out, which can move the gradients at and beside Ir and Hf. In our tests it moved some heavy elements' by next to nothing, and Bi's in Bi₂Se₃ by over half."], "caution": "The crystal's structure or ground state is in some doubt; see the notes after the results.", "structure": {"cell": {"a": 2.993, "c": 6.842}, "sites": [["Ir", "2g", 0, 0, 0.2752], ["Hf", "1c", 0.5, 0.5, 0], ["Al", "1d", 0.5, 0.5, 0.5]], "relaxed_in": "r²SCAN", "starting_structure": "a calculated one from the Alexandria database"}, "values": {"sites": {"Ir": {"isomer_shift_mm_per_s": 0.4, "quadrupole_splitting_mm_per_s": -0.65, "Vzz_1e21_V_per_m2": -4.23, "asymmetry": 0, "Vzz_axis": "along c"}}}, "ground_state": {"method": "r²SCAN", "program": "dft", "energy_above_hull_meV_per_atom": 40, "magnetic_order": "none"}, "notes_on_the_results": {"notes": ["The parameters are for atoms at rest. Velocities are for the γ ray of 73 keV. The splitting has the sign of eQVzz, for the ground level's tabulated quadrupole moment Q of +751 mb (Stone, IAEA, INDC(NDS)-0833, 2021).", "By Löwdin's projections in the DFT code, Ir's d orbitals hold 8.07 electrons, and dxy + dx²−y² − (dxz + dyz)/2 − dz² is −0.08, with z along the axis of Vzz. These counts move charge from anions to cations, so they compare only between sites with like neighbours, and to about 0.03 electron. A positive imbalance makes Vzz more positive, but uneven p orbitals, which aren't counted, often outweigh it.", "The isomer shift is against Ir metal, from the density at the nucleus by a straight line that is fitted to the measured shifts of 7 sites. So few sites make the known error itself unsure, and five of them are complex ions, which we calculated in salts of our own choice.", "The remaining notes are on the crystal's structure and ground state.", "The crystal lies 40 meV per atom above another structure of this formula, one from OQMD in space group I4/mmm."]}, "run_times": {"this_property": ["r²SCAN single point with electric field gradients (4 atoms, 15,884 k-points): 1.7 min on 4 vCPUs (Intel Xeon).", "r²SCAN single point with electric field gradients on a coarser k-mesh as a check (4 atoms, 6,272 k-points): 26 s on 4 vCPUs (Intel Xeon).", "r²SCAN single point (4 atoms, 3,388 k-points): 36 s on 4 vCPUs (Intel Xeon).", "Together these used 11 vCPU-minutes."]}}